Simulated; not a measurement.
{"formula": "(CH3NH3)2KRuBr6", "space_group": "P-3m1", "property": "refractive index and optical absorption", "method": {"name": "r²SCAN+rVV10 by independent particles, moved to HSE06's gap, without excitons, local fields, phonons or spin–orbit coupling", "program": "dft", "known_error": "We have no test on magnets, and in our tests on 54 other crystals with direct gaps over 1.2 eV, it missed the refractive index measured below the gap by 3% on average."}, "notes": ["The onsets share the error of HSE06's gap. In our one test on a magnet of a 4d or 5d metal HSE06's gap was about 2 eV wider than the measured one, and in 44 magnetic insulators of 3d metals it missed by 0.7 eV on average.", "The remaining notes are on the crystal's structure and ground state.", "Without a U, the gap in r²SCAN+rVV10 of a compound with moments on an open d shell can be several times too narrow.", "r²SCAN+rVV10 can choose the wrong magnetic order, or give one to a crystal that really has none."], "caution": "Some of these results are doubtful; see the notes after them.", "values": {"refractive_index_at_long_wavelengths": 1.87, "electronic_permittivity": 3.49, "refractive_index_at_589_nm": 2.1, "refractive_index_at_589_nm_by_polarisation": {"across c": 2.19, "along c": 1.88}, "birefringence_at_long_wavelengths": 0.062, "birefringence_at_589_nm": 0.33, "abbe_number": null, "onset_of_direct_absorption_at_1_per_μm_eV": 2.09, "onset_above_band_gap_eV": 0.13, "onset_of_direct_absorption_at_10_per_μm_eV": 2.3, "direct_absorption_at_589_nm_per_μm": 1.4, "efficiency_of_an_ideal_solar_cell_0.5_μm_thick_by_direct_absorption_percent": 9.1}, "structure": {"cell": {"a": 7.3, "c": 7.631}, "sites": [["K", "1a", 0, 0, 0], ["Ru", "1b", 0, 0, 0.5], ["C", "2d", "1/3", "2/3", 0.1289], ["N", "2d", "1/3", "2/3", 0.3247], ["H", "6i", 0.4088, 0.5912, 0.3742], ["H", "6i", 0.4146, 0.5854, 0.083], ["Br", "6i", 0.1646, 0.8354, 0.6884]], "relaxed_in": "r²SCAN+rVV10", "starting_structure": "a calculated one from the Open Quantum Materials Database"}, "ground_state": {"method": "r²SCAN+rVV10", "program": "dft", "energy_above_hull_meV_per_atom": 54, "magnetic_order": "ferromagnetic", "kind_of_order_is_decided_in_this_method": false}, "notes_on_the_results": {"notes": ["Every transition is moved up by 1.45 eV, which makes the least direct gap 2.05 eV, as in HSE06. The band gap in HSE06 is 1.96 eV, and without phonons nothing is absorbed between the two.", "The transition across r²SCAN+rVV10's least direct gap, at M, is forbidden or nearly so: its Kane energy 2|p|²/m is under 0.01 eV. No transition at that point up to 3.0 eV higher has a mean Kane energy of 1 eV.", "Some polarisation reaches 1 per μm at 2.07 eV, but from 2.41 to 3.29 eV none does, and only at 3.48 eV do they all. By axis, it is first reached at 2.08 eV across c and 3.46 eV along c. In between, the strongest absorption falls back to 0.00 per μm, at 2.54 eV.", "Up to 9 eV, the mean ε₂, smoothed by 0.1 eV, has 5 peaks, of which the lowest in energy and the most prominent are 0.96 at 2.3 eV, 0.83 at 4.3 eV, 3.6 at 5.3 eV and 3.1 at 7.0 eV.", "Light of 589 nm lies above the direct gap, so the index there is the real part of a complex one, which we haven't tested and which can change fast with the wavelength. The mean index doesn't rise from 656 nm to 486, where it is 1.96 and 1.85, so it has no Abbe number.", "Sunlight (AM1.5G) offers 15.4 mA/cm² above the band gap of 1.96 eV, of which a film 500 nm thick on a mirror, with no reflection at its front, absorbs 6.0 by direct transitions. With only the radiative loss of a perfect absorber with that gap, a film's efficiency would be 9.1%. That is as uncertain as the absorption near the edge.", "The shift exceeds the gap that it corrects, so the strength of the absorption near the edge is uncertain. Where that absorption is strong, the index is uncertain too, even at long wavelengths. In a magnet one shift for all transitions is crude, and those within an ion's own shell, which colour many such crystals, are missing. Its magnetic order, with its orbitals, has less symmetry than the given structure, and so adds to any difference between polarisations. Domains, or warmth, would average that part out. Local fields would lower the index and the absorption most for light polarised perpendicular to its chains.", "The order of its spins splits polarisations that the given structure makes alike, so the spread of the onsets is unsure, and the birefringence may owe something to that order.", "A weaker band lies below the main absorption, and the onset at 1 per μm may be either's.", "The remaining notes are on the crystal's structure and ground state.", "The magnetic order is undecided, since the lowest states are too close to rank with confidence. The spins lie 7.3 Å or more apart and hardly couple, so they would be paramagnetic at all but the lowest temperatures.", "A distortion to a lower symmetry strains the crystal by up to 0.2% and shifts atoms by up to 0.02 Å, which is averaged out in the structure that is given.", "The ground state leaves out spin–orbit coupling, which is strong on Ru, and can change or remove the moments, and with them the order and any gap."]}, "run_times": {"this_property": ["HSE06 single point with band energies (24 atoms, 3×3×3 k-mesh, bands at 5 k-points, spin-polarised): 65 s on 16 vCPUs (Intel Xeon).", "r²SCAN+rVV10 single point with independent-particle optics (24 atoms, 5×5×5 k-mesh, 129 bands, k·p interpolation between the k-points, spin-polarised): 59 s on 16 vCPUs (Intel Xeon).", "r²SCAN+rVV10 single point with independent-particle optics (24 atoms, 5×5×5 k-mesh, 1 k-point for the optics, 37 empty bands, spin-polarised): 50 s on 16 vCPUs (Intel Xeon).", "Together these used 46 vCPU-minutes."]}}